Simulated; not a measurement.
{"step": "Hf(CpH)(NH2)Cl* → Hf(CpH)Cl* + NH2*", "abbreviations": {"CpH": "cyclopentadiene, C5H6"}, "face": "HfN(100)", "about": "Part of a network of reactions for the thermal atomic layer deposition of HfN on itself. The slab was cut from the crystal at rev-vdW-DF2's lattice (a = 4.529 Å), and is 6.9 Å thick, with its lowest 50% of atoms held and Hf and N outermost. In rev-vdW-DF2 it had the lowest surface energy of 6 endings with the film's own formula, of 6 low-index faces that aren't polar, each in its smallest cell. In rev-vdW-DF2's tests of this slab with Cl, CO and an adatom, a finer k-mesh than the energies' moved an energy of adsorption by up to 0.02 eV (1.1%), a wider cell (where the site was the same) by 0.01 eV (0.6%), and more held layers by 0.07 eV (3.0%), where the percentages are of those energies' mean size. Its low work function can bring the program's warning of density in the vacuum, but 7.5 Å more vacuum moved the energies of NH₃, NH₂ and Br by at most 0.001 eV (0.1% of their binding). Vibrations are taken on a rigid slab, so by the reduced mass the stretch of a bond to one of its N, other than H's, can be a quarter or more too low.", "method": "Plane-wave PAW DFT in our DFT code. rev-vdW-DF2 made the structures and vibrations, from starts that learned potentials proposed, and r²SCAN+rVV10, optB88-vdW and RPBE are single points on those structures. optB88-vdW is close kin to rev-vdW-DF2, so their agreement shows little, and RPBE has no dispersion, so it binds large fragments too weakly. A star marks what is adsorbed. Each fragment is alone in its cell on a clean face, where a film that grows is crowded and rough. Energies are electronic, with no zero-point energy unless they say so. The slab is Hf40N40, with its lowest 40 atoms held, in a cell of 1.03 nm² by 25 Å, with a dipole correction. Its k-mesh is 2×2 shifted for structures and 3×3 for energies, which are extrapolated from a Gaussian smearing of 0.2 eV. Each energy had a search for lower electronic states. rev-vdW-DF2's also tested for a magnet, and the other methods have spin only where it found one. Wavenumbers are with the slab held still, so by the reduced mass the stretch of a bond to one of its atoms is too low, by up to about half where that atom is much the lighter. Reactants and products are each at their lowest found, and apart, from runs that aren't among those timed here. Atoms count as bonded within 1.22 times the sum of their covalent radii plus 0.1 Å, and hollows of different stacking aren't told apart.", "search": "The learned potential PET-MAD began 18 scans and 40 guesses with the bonds half made, and refined the lowest, which it also tried at 24 other places. Another learned potential climbed from 32 copies of the lowest tops. DFT tried 2 of the lowest paths, and a lower one may exist. Moves between sites and conformers are taken to be faster than the step. One calculator jumped between all these structures, which is the likely cause of any warning on its trajectory's energy.", "known_errors": ["Against 15 barriers of small molecules on Ru, Rh, Ir and NiAl, derived from measurements (three are those of functionals that match molecular beams, one of them RPBE), the mean absolute error was 0.41 eV (46% of the mean size) in rev-vdW-DF2, 0.50 (55%) in r²SCAN+rVV10, 0.35 (39%) in optB88-vdW and 0.16 (18%) in RPBE. On average rev-vdW-DF2 put the 7 from the gas 0.56 eV (77%) too low, the 5 splittings on the surface 0.29 eV (31%) too low and the 3 recombinations 0.28 eV (22%) too high. In rev-vdW-DF2, 29 differences between them of over 0.2 eV (0.87 on average) were 58% off, and 86% had the right sign. So rev-vdW-DF2 missed our pass mark (0.2 eV and 25%, with differences under 50% off and 85% right in sign). RPBE met it. Trends between faces are barely tested. No measured case had a halogen, a precursor or a large ligand, or was on Mo or a silicide.", "In all 26 whole reactions that were checked against tabulated enthalpies (of metal halides, carbonyls and RuO₄), all four methods put the way from the gaseous precursor to the film too far uphill, by a mean 1.6 to 1.9 eV a molecule (47% to 57% of the mean size). Their spread doesn't show this error, and how it's shared among the steps is unknown.", "A random 162 steps were searched again on PET-MAD alone, about three times as hard and from another seed. In rev-vdW-DF2 its top was over 0.1 eV lower (about 14% of a typical barrier) in 24, and that much higher in 11. Only 10 of the lower ones were converged saddles that lead to the products, and those were at most 0.5 eV lower.", "As a test of the program alone, VASP made r²SCAN+rVV10 single points on the same structures for 1099 steps of smaller fragments without spin. Its barriers differed from our DFT code's by a mean 0.004 eV (0.6% of their mean size), and by at most 0.03."], "outcome": "The top is a saddle that was converged on DFT's forces, with a negative curvature along its mode. DFT relaxations from its two sides gave the structures before and after it. Those could stop at 0.05 eV/Å, so either may be a shelf and no true minimum.", "top_above_the_reactants_eV": {"rev-vdW-DF2": 1.17, "r²SCAN+rVV10": 1.2, "optB88-vdW": 1.12, "RPBE": 1.12, "range": "0.08 eV, 7% of their mean size (0.08 eV without RPBE)"}, "reaction_energy_eV": {"rev-vdW-DF2": 0.89, "r²SCAN+rVV10": 0.82, "optB88-vdW": 0.83, "RPBE": 0.76, "range": "0.13 eV, 16% of their mean size (0.07 eV without RPBE)", "signs": "agree"}, "rates": {"about": "By transition-state theory, at kT/h over the highest in free energy of the top and the two sides, with no tunnelling, diffusion or count of equivalent paths. Where two fragments meet, a constant is per site, and is to be multiplied by both coverages. The adsorbate's atoms vibrate harmonically on a rigid slab, with imaginary modes and those under 50 cm⁻¹ raised to that, which understates the entropy of what is loosely bound.", "°C": [200, 300, 400], "forward": {"rev-vdW-DF2_zero_point_change_to_the_top_eV": 0.0, "rev-vdW-DF2_prefactor_over_the_top_at_300_°C_per_s": "4.6e+12", "log10_rate_constant_per_s": {"rev-vdW-DF2": [0.2, 2.4, 3.9], "r²SCAN+rVV10": [-0.1, 2.2, 3.7], "optB88-vdW": [0.8, 2.9, 4.3], "RPBE": [0.8, 2.9, 4.3], "range": [0.9, 0.7, 0.6], "range_without_RPBE": [0.9, 0.7, 0.6]}}, "backward": {"rev-vdW-DF2_zero_point_change_to_the_top_eV": -0.02, "rev-vdW-DF2_prefactor_over_the_top_at_300_°C_per_s": "4.9e+12", "log10_rate_constant_per_s": {"rev-vdW-DF2": [9.9, 10.4, 10.8], "r²SCAN+rVV10": [8.9, 9.6, 10.1], "optB88-vdW": [9.7, 10.3, 10.6], "RPBE": [9.1, 9.8, 10.2], "range": [1.0, 0.8, 0.7], "range_without_RPBE": [1.0, 0.8, 0.7]}}}, "in_rev-vdW-DF2": {"apart": {"Hf(CpH)(NH2)Cl*": "Hf to 4 Hf and 1 N; C to 1 Hf; Cl to 1 Hf; N to 1 Hf", "Hf(CpH)Cl*": "Hf to 4 Hf and 1 N; C to 1 Hf; Cl to 1 Hf", "NH2*": "N to 2 Hf"}, "along_the_path": {"before": {"eV_against_the_top_on_the_structures_mesh": -1.05, "parting_Hf1–N14_Å": 2.23, "bonded": "Hf to 4 Hf and 1 N; C to 1 Hf; Cl to 1 Hf; N to 1 Hf"}, "top": {"eV_against_the_top_on_the_structures_mesh": 0.0, "parting_Hf1–N14_Å": 3.19, "bonded": "Hf to 4 Hf and 1 N; C to 1 Hf; Cl to 1 Hf; N to 1 Hf"}, "after": {"eV_against_the_top_on_the_structures_mesh": -0.29, "parting_Hf1–N14_Å": 3.9, "bonded": "Hf to 4 Hf and 1 N; C to 1 Hf; Cl to 1 Hf; N to 2 Hf"}}, "at_the_top": {"bonds_to_the_slab_Å": {"Hf1–N(s)": [2.14], "Hf1–Hf(s)": [3.1, 3.15, 3.19, 3.2], "C6–Hf(s)": [2.52], "Cl13–Hf(s)": [2.65], "N14–Hf(s)": [2.21]}, "own_bonds_Å": {"Hf1–C2": 2.43, "Hf1–C4": 2.33, "C2–C4": 1.41, "Hf1–C6": 2.4, "C4–C6": 1.51, "C6–C8": 1.54, "Hf1–C11": 2.44, "C2–C11": 1.43, "C8–C11": 1.53, "Hf1–Cl13": 2.53}, "bader_charge_e": -0.92, "bader_charges_e": {"Hf1": 1.52, "C2": -0.16, "C4": -0.24, "C6": -0.47, "C8": 0.04, "C11": -0.26, "Cl13": -0.74, "N14": -1.28}, "work_function_eV": {"clean": 2.87, "with_it": 3.42}, "d_band_centre_of_the_bonded_atoms_when_clean_eV": 1.44, "largest_move_of_a_slab_atom_Å": 0.19, "wavenumbers_cm-1": "205i 46 65 81 94 98 140 144 170 209 238 257 269 325 421 432 524 543 594 636 663 679 731 792 842 856 887 938 972 991 1032 1046 1112 1126 1226 1247 1344 1385 1423 1496 2773 2924 2960 3079 3101 3119 3352 3442", "structure_Å": "Hf1 0.00 0.00 2.14; C2 -0.31 -0.86 4.39; H3 -0.26 -0.11 5.19; C4 -1.45 -1.10 3.59; H5 -2.46 -0.73 3.75; C6 -1.05 -2.11 2.55; H7 -1.89 -2.78 2.26; C8 0.20 -2.79 3.15; H9 0.87 -3.22 2.39; H10 -0.07 -3.58 3.89; C11 0.80 -1.56 3.84; H12 1.78 -1.58 4.32; Cl13 1.06 2.25 2.59; N14 -2.32 2.18 1.96; H15 -3.05 1.95 2.64; H16 -1.56 2.64 2.46; Hf(s) 1.02 2.10 -0.05; Hf(s) 2.06 -1.00 -0.03; Hf(s) -2.11 1.12 0.03; Hf(s) -1.07 -2.00 0.03; N(s) -0.05 0.06 -0.01"}}, "run_times": ["a search for a fragment's poses with the learned potential PET-MAD (96 atoms): 717 s on 16 vCPUs (AMD EPYC).", "a search for a step's saddles with the learned potential PET-MAD (96 atoms): 483 s on 16 vCPUs (Intel Xeon).", "rev-vdW-DF2 search for a saddle and its ends in our DFT code, with the learned potential PET-MAD choosing the steps (96 atoms): 1,333 s on 16 vCPUs (AMD EPYC).", "rev-vdW-DF2 relaxation of a slab in our DFT code (80 atoms): 41 s on 16 vCPUs (AMD EPYC).", "rev-vdW-DF2 single point on a slab in our DFT code, with a search for lower electronic states, 3 runs (80 to 96 atoms): 50 to 995 s each on 16 vCPUs (AMD EPYC, Intel Xeon).", "r²SCAN+rVV10 single point on a slab in our DFT code, with a search for lower electronic states, 2 runs (80 to 96 atoms): 185 to 303 s each on 16 vCPUs (AMD EPYC).", "optB88-vdW single point on a slab in our DFT code, with a search for lower electronic states, 2 runs (80 to 96 atoms): 68 to 121 s each on 16 vCPUs (AMD EPYC, Intel Xeon).", "RPBE single point on a slab in our DFT code, with a search for lower electronic states, 2 runs (80 to 96 atoms): 60 to 63 s each on 16 vCPUs (AMD EPYC).", "searches for saddles and their ends with a learned potential, and not DFT (96 atoms): 12 s on one shared H100.", "rev-vdW-DF2 force constants of an adsorbate by finite differences in our DFT code, 3 runs (96 atoms): 2,761 to 3,852 s each on 16 vCPUs (Intel Xeon)."]}